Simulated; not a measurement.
{"formula": "Pd3Si", "space_group": "Pnma", "property": "vacancy", "of": {"defect": "Si vacancy", "charge": 0}, "method": {"name": "r²SCAN supercell, relaxed in a fixed cell", "program": "dft", "known_error": "In 25 pure metals the vacancy's energy was 0.3 eV from the measured one on average and up to 1.1 eV off; no alloy or metallic compound was checked, and of magnetic compounds only two oxides, whose O vacancies were 0.3 and 0.9 eV too high."}, "notes": ["It is in a supercell of 64 atoms that repeats every 10.6 Å.", "In the compound the chemical potential of Si is at most its element's, and wherever it is lower, the vacancy costs less by as much."], "caution": "The crystal's structure or ground state is in some doubt; see the notes after the results.", "values": {"formation_energy_with_its_atom_put_in_its_element_eV": 2.9, "the_same_with_no_atom_moved_eV": 3.2, "element_as": "Si (space group Fd-3m)", "change_of_net_moment_muB": 0.0}, "structure": {"cell": {"a": 5.829, "b": 7.549, "c": 5.276}, "sites": [["Pd", "4c", 0.0055, 0.25, 0.0973], ["Pd", "8d", 0.1777, 0.0525, 0.6759], ["Si", "4c", 0.393, 0.25, 0.9692]], "relaxed_in": "r²SCAN", "starting_structure": "a calculated one from the Materials Project"}, "ground_state": {"method": "r²SCAN", "program": "dft", "energy_above_hull_meV_per_atom": 0, "magnetic_order": "none"}, "notes_on_the_results": {"notes": ["Relaxing moves the nearest atoms: 8 Pd by between 0.22 Å inwards and 0.04 Å outwards.", "A learned potential (PET-OMat) gave DFT its first guess, and found no other low minimum by pushing the atoms around this vacancy.", "The remaining notes are on the crystal's structure and ground state.", "Learned potentials relaxed some other structures of this formula and put them higher, and DFT didn't calculate them, so one may still be lower."]}, "run_times": {"this_property": ["The learned potential PET-OMat, relaxations of a supercell with a vacancy (63 atoms, 1 defect position): 31 s on 16 vCPUs (AMD EPYC).", "r²SCAN relaxation in a fixed cell, 2 runs (3×3×3 k-mesh, 4 steps): 77 s (63 atoms) and 91 s (64 atoms) on 16 vCPUs (AMD EPYC).", "r²SCAN single point, 5 runs: from 17 s (16 atoms, 576 k-points) to 3.4 min (63 atoms, 144 k-points) on 16 vCPUs (AMD EPYC), summing to 8.4 min.", "r²SCAN single point (16 atoms, 108 k-points): 16 s on 4 vCPUs (AMD EPYC).", "Together these used 3.2 vCPU-hours.", "Its runs, timed or not, include those on the perfect crystal, but not any shared ones behind its element's energy."]}}